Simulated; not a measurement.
{"film": "amorphous In–Zn oxide (In:Zn = 2:1)", "defect": "one H in an oxygen vacancy", "method": "Plane-wave PAW DFT in VASP 6.6.1, with the potentials In_d, Ga_d_GW, Zn, O and H, at 450 eV, in a periodic amorphous cell of about 72 metal atoms, made self-consistent at the one k-point (¼, ¼, ¼). Each run begins with a rough one in PBEsol, which in a charged cell gives a BRMIX warning, as it starts from neutral atoms. Every run is a single point at a structure that r²SCAN relaxed in our DFT code, in a cell that a learned potential had quenched. A defect's structure is a minimum from a search about one site. It needn't be the lowest there, nor its charge the stable one. The cell has one defect for about 100 O, and a uniform background cancels any charge. Its O are matched to the perfect film's by the least movement, which also names any vacant site, and a distance from the defect is from the nearest of that site and its H. r²SCAN and LAK are meta-GGAs, and HSE06 is a screened hybrid. A shift is a core electron's binding energy, as XPS sees it, less its element's mean in the perfect cell. An initial-state shift has no hole, and is that of the depth of r²SCAN's 1s level, for the metals too. A shift with the hole comes from the cost in total energy of taking an electron from one atom's O 1s, In 3d, Ga 2p or Zn 2p shell and out of the cell, while the valence electrons relax, without spin, and the atoms and the other core electrons are held. That cost less the 1s level's depth is set against its mean over eight O, or two atoms of that metal, drawn at random from the perfect cell, and the difference is added to the initial-state shift. A defect's cell is aligned with the perfect one on the levels of the half of the atoms that lie furthest from the defect. The atoms described are any hydroxyl's O, the nearest metal to any H on metal and, where electrons are trapped, the nearby metal or pair of metals whose spheres gain most s electrons in r²SCAN. Beside an H, those must also match the metals that hold the electrons in our DFT code. If that leaves no O or no metal, the most changed one is added, which is that within 4 Å whose 1s level the defect moves most, up or down. In, Ga and Zn count as bonded to O within 2.65, 2.35 and 2.5 Å, and to H within 2.45, 2.2 and 2.25, and H to O within 1.3.", "film's_making": "The film is modelled by 8 cubic, periodic and stoichiometric cells of 168 atoms, with no surface and no hydrogen of their own. A learned potential cooled each from a melt, at 30 K/ps from 1,900 to 700 K, at no pressure. Most compositions were cooled more slowly, but those like this one then tend to crystallise. r²SCAN relaxed the cells to zero pressure, though a cube keeps a shear stress of about 1 GPa, and aged them: it put a vacancy (neutral, and +2) or a proton at each O, or a hydride beside each metal atom, relaxed, undid that and relaxed again, and kept any form that was over 0.04 eV lower with no O–O or metal–metal bond. A wider search can still find lower ones. A sputtered or ALD film isn't made so, and its structure may differ.", "known_errors": "An initial-state shift can have the wrong sign beside a defect: in our first 450 or so defects, r²SCAN's hole added 0.4 to 1.0 eV at a hydroxyl, and took 0.3 to 1.0 eV from a metal with trapped electrons, 0.2 ± 0.1 from a hydride's metal and 0.1 ± 0.2 from an O beside a vacancy. Beside a charged defect that was alone, with no free carriers, the shifts would be roughly 0.2 eV higher for each positive charge and lower for each negative one, which can be 100% of them, and that isn't added. The few drawn atoms leave the zero of the shifts with a hole unsure by about 0.04 eV, or 8% of a shift of 0.5 eV. In five defects' cells, a cutoff of 600 eV or four k-points moved r²SCAN's shifts by at most 0.01 eV, or 2% of their mean size. Between gases, such shifts were within about 5% of those of PySCF with all electrons, though each metal had only two or three gases. No larger cell was tried, and no second code has repeated a film.", "lab_check": "Against hydroxyls' measured O 1s shifts in eight crystalline hydroxides and oxyhydroxides, r²SCAN's were 14% (0.16 eV) off on average, mostly too small, which passes our bar of 25%. LAK's and HSE06's were 12% off. In amorphous InGaZnO₄, ZnGa₂O₄ and ZnAl₂O₄, seven separations of O 1s from a metal's line, less the same in that metal's own oxide, were 92% (0.23 eV) off in r²SCAN, which misses that bar, though the sources themselves scatter by 0.1 to 0.3 eV. The shifts of metal–metal bonds in GaSe and InSe had the right sign and were 33% too small, but are too few for a test. No shift at a vacancy or a hydride was checked.", "series": "XPS shifts: single H atoms in oxygen vacancies in amorphous In–Zn oxide (In:Zn = 2:1)", "cell": {"name": "cell 1, site 95", "atoms_with_no_defect": "In48 Zn24 O96", "side_Å": 13.05, "film's_density_g/cm³": 6.48}, "charge": "−1", "hydrogen_is": "H on metal", "metals_about_the_vacant_site_in_the_perfect_film": "In3", "atoms_within_4_Å_of_the_defect_or_described_below,_by_their_numbers_in_this_cell,_xyz_in_Å": "the vacant site: -1.00 1.24 -2.65; H 167: 0.00 0.00 0.00; In 25: -0.70 1.42 -1.17; In 18: 0.08 -1.80 -0.42; In 23: -2.63 2.02 -3.70; In 6: -0.77 -0.80 -3.81; Zn 53: 0.39 2.27 -4.30; O 163: 1.51 1.64 -0.95; O 106: -1.03 0.09 2.34; O 109: -1.99 0.45 -4.89; O 97: -2.71 0.77 0.05; In 41: 2.85 0.20 -0.27; O 94: -0.99 3.58 -4.34; O 79: -1.90 -2.17 -0.34; O 91: 0.19 -2.43 1.67; O 77: 2.23 -1.93 -0.27; O 122: 0.73 0.48 -4.94; O 147: -0.83 3.49 -0.69; In 3: 0.87 -0.60 2.81; In 24: -2.51 -1.03 1.30; O 73: 0.36 -1.87 -2.48; O 145: 2.50 0.73 1.84; O 155: -2.96 -1.28 -2.82; O 148: -4.34 1.36 -2.61; O 85: -3.27 3.83 -2.83; In 16: -1.48 4.77 -2.36; O 139: 2.21 2.60 -3.64; In 26: -4.09 -0.23 -1.26; O 158: 0.10 3.08 2.51", "about_this_form": ["A wider search in r²SCAN has since found a lower form at this site and charge.", "In r²SCAN this form's highest filled level lies over the conduction edge or within 0.3 eV of it, so in a larger cell the band may take its electrons.", "Its H is bonded as at charge +1, and metals nearby trap the two further electrons. Except in Ga-rich films with no In, such forms nearly always lie over their site's form at +1 in HSE06, even with the Fermi level at the conduction edge.", "The film doesn't go back once this defect is undone, so its changes include a lasting rearrangement."], "atoms": [{"line": "O 1s of atom 163", "is": "the most changed O within 4 Å", "neighbours_(and_how_many_O_each_metal_has)": "In at 2.08 Å (6 O), In at 2.10 Å (5 O), In at 2.23 Å (3 O)", "from_the_defect_Å": 2.43, "in_the_perfect_film": "In at 2.05 Å (4 O), In at 2.11 Å (6 O), In at 2.13 Å (5 O)", "moved_from_there_Å": 1.68, "initial-state_shift_in_r²SCAN_eV": -0.43, "of_which_the_change_from_the_perfect_film_eV": -0.54, "shift_with_the_hole_eV": {"r²SCAN": -0.68, "LAK": -0.68, "HSE06": -0.68}}, {"line": "In 3d of atom 18", "is": "the nearest metal to an H on metal", "neighbours": "O at 2.02, 2.08, 2.16 and 2.18 Å; H at 1.85 Å; nearest metal In at 3.17 Å", "from_the_defect_Å": 1.85, "in_the_perfect_film": "O at 2.04, 2.09, 2.13, 2.16 and 2.18 Å; nearest metal In at 3.12 Å", "moved_from_there_Å": 0.16, "initial-state_shift_in_r²SCAN_eV": 0.01, "of_which_the_change_from_the_perfect_film_eV": 0.15, "shift_with_the_hole_eV": {"r²SCAN": -0.16, "LAK": -0.19, "HSE06": -0.13}}, {"line": "In 3d of atom 25", "is": "a metal with a share of the trapped electrons", "neighbours": "O at 2.14, 2.23 and 2.45 Å; H at 1.97 Å; nearest metal In at 3.24 Å", "from_the_defect_Å": 1.52, "in_the_perfect_film": "O at 2.05, 2.06, 2.09 and 2.12 Å; nearest metal In at 3.38 Å", "moved_from_there_Å": 0.65, "s_electrons_gained_in_r²SCAN": 0.14, "initial-state_shift_in_r²SCAN_eV": 0.5, "of_which_the_change_from_the_perfect_film_eV": 0.25, "shift_with_the_hole_eV": {"r²SCAN": -0.28, "LAK": -0.3, "HSE06": -0.26}}], "other_atoms_within_4_Å": {"columns": "the atom (and its neighbours), its distance from the defect in Å, its initial-state shift in r²SCAN, and the change in that from the perfect film, in eV", "rows": ["In 23 (5 O, was 6 O) 2.10 0.28 0.41", "In 6 (5 O, was 6 O) 2.36 0.43 0.74", "Zn 53 (3 O, was 4 O) 2.39 1.06 0.78", "O 106 (In3) 2.56 -0.50 -0.34", "O 109 (In3) 2.58 0.03 0.36", "O 97 (In4) 2.82 -0.27 -0.40", "In 41 (6 O) 2.87 0.15 -0.23", "O 94 (In3Zn) 2.89 0.62 0.39", "O 79 (In3) 2.91 -0.47 -0.05", "O 91 (In4) 2.95 0.04 -0.01", "O 77 (In4) 2.96 0.77 0.08", "O 122 (In3Zn, was In2Zn) 2.97 0.31 0.48", "O 147 (In3Zn) 2.99 0.18 -0.06", "In 3 (6 O) 3.00 0.03 -0.08", "In 24 (6 O) 3.01 -0.28 -0.10", "O 73 (In3) 3.13 -0.03 0.37", "O 145 (In4) 3.19 0.82 0.09", "O 155 (In3Zn) 3.20 -0.01 0.20", "O 148 (In3) 3.34 -0.11 0.10", "O 85 (In4) 3.45 0.24 0.18", "In 16 (5 O) 3.58 0.30 0.06", "O 139 (In3Zn) 3.62 0.54 -0.25", "In 26 (6 O) 3.69 -0.11 -0.08", "O 158 (In2Zn) 3.98 -0.41 0.06"]}, "initial-state_shifts_in_r²SCAN_of_the_cell's_95_O": {"mean_change_from_the_perfect_film_of_the_17_within_4_Å_eV": 0.04, "greatest_eV": {"here": 0.82, "at_the_same_sites_in_the_perfect_film": 0.78}, "number_over_+0.8_eV": {"here": 1, "at_the_same_sites_in_the_perfect_film": 0}}, "rough_addition_to_the_shifts_beside_the_defect_if_it_were_alone,_with_no_background_or_free_carriers,_as_a_point_charge_in_the_film's_calculated_static_permittivity_eV": -0.18, "mean_seconds_for_one_hole_on_16_vCPUs,_with_the_last_two_starting_from_r²SCAN's_orbitals": {"the start in PBEsol": 217, "r²SCAN": 397, "LAK": 513, "HSE06": 2370}, "run_times": ["r²SCAN ground state, with core levels and field gradients, in VASP, 2 runs (168 atoms): 604 to 677 s each on 16 vCPUs (AMD EPYC).", "single points with a core hole in r²SCAN, then LAK, then HSE06, in VASP, 3 runs (168 atoms): 2,154 to 4,444 s each on 16 vCPUs (AMD EPYC, Intel Xeon).", "LAK ground state, with core levels and field gradients, in VASP (168 atoms): 773 s on 16 vCPUs (Intel Xeon).", "HSE06 ground state, with core levels and field gradients, in VASP (168 atoms): 2,899 s on 16 vCPUs (AMD EPYC)."]}